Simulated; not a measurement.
{"formula": "Ba2Lu2O5", "space_group": "P4/mmm", "property": "band gap under pressure", "method": {"name": "r²SCAN, from cells of slightly less and more volume with the shape and atoms relaxed, at 0 K", "program": "dft", "known_error": "In our tests of r²SCAN on nine mostly stiff crystals without moments, the gap's dE/d ln V was on average 1.0 eV from the measured one and its dE/dP 7 meV per GPa, though a soft crystal's error per GPa can be many times that."}, "notes": ["The remaining notes are on the crystal's structure and ground state.", "The gap in r²SCAN is typically 20 to 30% too narrow, by our tests."], "caution": "Some of these results are doubtful; see the notes after them.", "structure": {"cell": {"a": 4.307, "c": 8.331}, "sites": [["Ba", "1a", 0, 0, 0], ["Ba", "1b", 0, 0, 0.5], ["Lu", "2h", 0.5, 0.5, 0.2465], ["O", "1c", 0.5, 0.5, 0], ["O", "4i", 0, 0.5, 0.2869]], "relaxed_in": "r²SCAN", "starting_structure": "a calculated one from the Open Quantum Materials Database"}, "values": {"gap_slope_with_pressure_meV_per_GPa": null, "gap_slope_with_log_volume_eV": null, "least_direct_gap_slope_with_log_volume_eV": -1.86, "hydrostatic_bulk_modulus_GPa": 102}, "ground_state": {"method": "r²SCAN", "program": "dft", "energy_above_hull_meV_per_atom": 68, "band_gap_eV": 2.36, "magnetic_order": "none"}, "notes_on_the_results": {"notes": ["With 2% less and more volume (steps of 0.02 in ln V), and the shape and atoms relaxed, the pressure changes by +2.11 and −1.95 GPa, which is a bulk modulus of 102 GPa. Each 1% of volume changes a by 0.23% and c by 0.54%.", "The r²SCAN gap changes by −29 meV when squeezed and by +16 meV when stretched. Those make no single slope, as the top of the valence bands moves to another k-point when stretched. The squeezed side alone gives a dE/d ln V of 1.46 eV and the stretched side 0.80, and neither counts as a result.", "The least direct gap changes by +37 meV when squeezed and by −37 meV when stretched, so its dE/d ln V is −1.86 eV and its dE/dP is 18.3 meV per GPa.", "The remaining notes are on the crystal's structure and ground state.", "Another structure of this formula, one built by analogy in space group Pbam, lies 38 meV per atom below the crystal."]}, "run_times": {"this_property": ["r²SCAN relaxation in a fixed cell, 2 runs (9 atoms, 294 k-points): 16 s (1 step) and 17 s (2 steps) on 4 vCPUs (AMD EPYC).", "r²SCAN relaxation in a fixed cell, 3 runs (9 atoms, 294 k-points): from 7 s (1 step) to 17 s (4 steps) on 16 vCPUs (AMD EPYC), summing to 37 s.", "r²SCAN single point with band energies, 3 runs (9 atoms, 64 k-points): from 11 s to 13 s (both of those: bands at 26 k-points) on 4 vCPUs (AMD EPYC), summing to 36 s.", "Together these used 14 vCPU-minutes."]}}